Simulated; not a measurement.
{"formula": "C9H16O3", "space_group": "P2_1", "property": "spin–orbit splittings at the band edges", "method": {"name": "r²SCAN with spin–orbit coupling", "program": "dft", "known_error": "In our tests on 11 semiconductors with no atom heavier than tellurium, r²SCAN's split-off energies were typically 5% under the measured ones (in Carrier and Wei, arXiv:cond-mat/0403409), while its gaps are usually too narrow, and its spin splittings have had only one test against measurement (Sakano et al., arXiv:1205.3005)."}, "notes": ["The bands, and so the gap, were made self-consistent with spin–orbit coupling, with no atom moved.", "Coordinates of k are in the reciprocal axes of the conventional cell.", "The remaining notes are on the crystal's structure and ground state.", "In a crystal of molecules, the gap in r²SCAN+rVV10 was typically 35 to 45% narrower than by G₀W₀ in our tests."], "structure": {"cell": {"a": 4.633, "b": 11.45, "c": 8.56, "beta": 101.23}, "sites": [["C", "2a", 0.0754, 0, 0.163], ["C", "2a", 0.0789, 0.4388, 0.7182], ["C", "2a", 0.0701, 0.6032, 0.1035], ["C", "2a", 0.0956, 0.4892, 0.012], ["C", "2a", 0.1509, 0.128, 0.2031], ["C", "2a", 0.2089, 0.6948, 0.0162], ["C", "2a", 0.211, 0.5974, 0.2784], ["C", "2a", 0.2422, 0.1578, 0.3776], ["C", "2a", 0.3535, 0.2827, 0.4047], ["H", "2a", 0.0013, 0.4182, 0.0717], ["H", "2a", 0.067, 0.9321, 0.3981], ["H", "2a", 0.0572, 0.1427, 0.4374], ["H", "2a", 0.0944, 0.534, 0.3386], ["H", "2a", 0.1646, 0.123, 0.9096], ["H", "2a", 0.1444, 0.3504, 0.7576], ["H", "2a", 0.1815, 0.3445, 0.3541], ["H", "2a", 0.2015, 0.6822, 0.3351], ["H", "2a", 0.2867, 0.957, 0.1671], ["H", "2a", 0.2774, 0.485, 0.7027], ["H", "2a", 0.3271, 0.155, 0.1423], ["H", "2a", 0.4147, 0.096, 0.4293], ["H", "2a", 0.4195, 0.3017, 0.5316], ["H", "2a", 0.4409, 0.571, 0.2937], ["H", "2a", 0.4427, 0.3908, -0.0019], ["H", "2a", 0.542, 0.2979, 0.3476], ["O", "2a", 0.1032, 0.7028, 0.86], ["O", "2a", 0.4026, 0.4713, 0.0241], ["O", "2a", 0.4151, 0.7568, 0.0762]], "relaxed_in": "r²SCAN+rVV10", "starting_structure": "a measured one from the Crystallography Open Database"}, "values": {"r²SCAN_gap_without_the_coupling_eV": 5.16, "r²SCAN_gap_with_the_coupling_eV": 5.16, "valence_top_at": "near k = (0.33, 0, 0.13)", "conduction_bottom_at": "Γ", "valence_spin_splitting_meV": 3, "conduction_spin_splitting_meV": 0, "conduction_spin_splitting_coefficient_α_eV_Å": "under 0.05"}, "ground_state": {"method": "r²SCAN+rVV10", "program": "dft", "energy_above_hull_meV_per_atom": 113, "magnetic_order": "none"}, "notes_on_the_results": {"notes": ["Without the coupling, neither edge is a threefold level that lies clear of the other bands, so no split-off energy is given.", "Spins at the valence edge: the band's two branches lie 2.9 meV apart. The edge is a valley away from the k-points at which time reversal makes them meet, so it has no linear coefficient.", "Spins at the conduction edge: the band's two branches lie within 1 meV of each other. Near Γ they have no splitting that is linear in k, or one with a coefficient under 0.05 eV Å.", "The remaining notes are on the crystal's structure and ground state.", "Its volume ends 6% smaller than in the measured structure from which it began. The calculation leaves out thermal and zero-point expansion."]}, "run_times": {"this_property": ["r²SCAN single point, 2 runs (56 atoms): 7 s (20 k-points) and 18 s (108 k-points) on 16 vCPUs.", "r²SCAN single point with band energies, 2 runs (56 atoms, 20 k-points): 15 s (bands at 28 k-points) and 25 s (bands at 79 k-points) on 16 vCPUs (AMD EPYC).", "r²SCAN+SOC single point with band energies (56 atoms, 20 k-points, with a search for the band edges over many further k-points): 1.9 min on 16 vCPUs (Intel Xeon).", "Together these used 47 vCPU-minutes."]}}